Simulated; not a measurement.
{"formula": "BeAl2O4", "space_group": "Pnma", "property": "spin–orbit splittings at the band edges", "method": {"name": "r²SCAN with spin–orbit coupling", "program": "our DFT code", "known_error": "In our tests on 11 semiconductors with no atom heavier than tellurium, r²SCAN's split-off energies were typically 5% under the measured ones (in Carrier and Wei, arXiv:cond-mat/0403409), while its gaps are usually too narrow, and its spin splittings have had only one test against measurement (Sakano et al., arXiv:1205.3005)."}, "notes": ["The bands, and so the gap, were made self-consistent with spin–orbit coupling, with no atom moved.", "The crystal has an inversion, which with time reversal keeps every level twofold, so no band's spins are split.", "The remaining notes are on the crystal's structure and ground state.", "The gap in r²SCAN is typically 20 to 30% too narrow, by our tests."], "values": {"r²SCAN_gap_without_the_coupling_eV": 7.35, "r²SCAN_gap_with_the_coupling_eV": 7.35, "valence_top_at": "Γ", "conduction_bottom_at": "Γ", "valence_spin_splitting_meV": 0, "valence_spin_splitting_coefficient_α_eV_Å": 0, "conduction_spin_splitting_meV": 0, "conduction_spin_splitting_coefficient_α_eV_Å": 0}, "measured": ["Measured: band gap 9.0 eV (chrysoberyl, single crystal).", "Measured: band gap 9.0 eV (approximate value).", "Measured: band gap 9.0 eV (single crystal, 300 K, estimate from VUV reflection and luminescence excitation spectra)."], "structure": {"cell": {"a": 9.403, "b": 5.473, "c": 4.422}, "sites": [["Be", "4c", 0.0925, 0.25, 0.4328], ["Al", "4a", 0, 0, 0], ["Al", "4c", 0.2726, 0.25, 0.9948], ["O", "4c", 0.0903, 0.25, 0.7868], ["O", "4c", 0.4333, 0.25, 0.2411], ["O", "8d", 0.1632, 0.0157, 0.2568]], "relaxed_in": "r²SCAN", "starting_structure": "a measured one from the Crystallography Open Database"}, "ground_state": {"method": "r²SCAN", "program": "our DFT code", "energy_above_hull_meV_per_atom": 0, "magnetic_order": "none"}, "notes_on_the_results": {"notes": ["Without the coupling, neither edge is a threefold level that lies clear of the other bands, so no split-off energy is given.", "The remaining notes are on the crystal's structure and ground state.", "An estimate puts this formula's other structure higher. It rests on a stored DFT result in ABINIT's r²SCAN, shifted by a fit to the scale of our DFT code's r²SCAN. Only the shift depends on a structure that a learned potential relaxed."]}, "run_times": {"this_property": ["Our DFT code, r²SCAN+SOC single point with band energies (28 atoms, 48 k-points, with a search for the band edges over many further k-points): 12 s on 16 vCPUs (AMD EPYC)."]}}